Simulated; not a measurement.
{"formula": "Pb5Ge3O11", "space_group": "P3", "property": "the elastic constants, and the bulk, shear and Young's moduli", "method": {"name": "small strains, starting from the crystal as relaxed in r²SCAN", "program": "VASP 6.6.1", "run_in": "r²SCAN", "as_run": ["VASP strained the relaxed crystal, in r²SCAN."], "in_general": "The cell is strained slightly along each independent direction, its atoms are relaxed, and the elastic constants are read from the stresses, in the ground state's own method and magnetic order. The moduli are Hill's means for a dense polycrystal at 0 K. They say how a perfect crystal gives at first, and nothing of when it yields or breaks. Our DFT code, VASP or ABINIT gives the forces and stresses, and our own scripts fit the constants to them. Outside our DFT code they also relax the atoms, and they correct VASP's stress for its cutoff."}, "notes": ["VASP strained the relaxed crystal, in r²SCAN."], "structure": {"cell": {"a": 10.297, "c": 10.74}, "sites": [["Pb", "1a", 0, 0, 0], ["Pb", "1a", 0, 0, 0.3275], ["Pb", "1a", 0, 0, 0.6498], ["Pb", "1b", "1/3", "2/3", 0.325], ["Pb", "1b", "1/3", "2/3", 0.6669], ["Pb", "1b", "1/3", "2/3", 0.9911], ["Pb", "3d", 0.397, 0.0605, 0.5107], ["Pb", "3d", 0.408, 0.0802, 0.1441], ["Pb", "3d", 0.4116, 0.3393, 0.8484], ["Ge", "3d", 0.0555, 0.7162, 0.1699], ["Ge", "3d", 0.0523, 0.3269, 0.8327], ["Ge", "3d", 0.0649, 0.7093, 0.4733], ["O", "3d", 0.0233, 0.6229, 0.3199], ["O", "3d", 0.0833, 0.8326, 0.8681], ["O", "3d", 0.1521, 0.5249, 0.8314], ["O", "3d", 0.1684, 0.4194, 0.1579], ["O", "3d", 0.1689, 0.1645, 0.4898], ["O", "3d", 0.1921, 0.144, 0.1612], ["O", "3d", 0.1941, 0.4587, 0.4753], ["O", "3d", 0.2877, 0.0393, 0.6915], ["O", "3d", 0.356, 0.0945, 0.9435], ["O", "3d", 0.4299, 0.4211, 0.0604], ["O", "3d", 0.4335, 0.4292, 0.5844]], "relaxed_in": "r²SCAN", "starting_structure": "a measured one from the Crystallography Open Database"}, "values": {"bulk_modulus_in_GPa": 35, "shear_modulus_in_GPa": 23, "Young's_modulus_in_GPa": 56}, "notes_on_the_results": {"notes": ["Elastic constants in GPa (atoms relaxed under strains of about 1%, x along a and y in the plane of a and b): C₁₁ = 67.6, C₁₂ = 24.5, C₁₃ = 12.9, C₃₃ = 80.3, C₄₄ = 20.1, C₁₄ = 0.1, C₁₅ = −2.0.", "A polycrystal, by Hill's mean: bulk modulus 35.1 GPa, shear modulus 22.9 GPa, Young's modulus 56.3 GPa, Poisson's ratio 0.23."]}, "run_times": {"this_calculation": ["The learned potential PET-OMat, finite-difference Hessian to precondition DFT's relaxation, 5 runs (57 atoms): 30 to 93 s each on 4 vCPUs, summing to 6.6 min.", "VASP, r²SCAN relaxation in a fixed cell for the elastic constants, 5 runs (57 atoms, 3×3×3 k-mesh): from 44 min (3 steps) to 5.9 h (13 steps) on 32 vCPUs, summing to 16 h.", "Together these used 510 vCPU-hours."]}}